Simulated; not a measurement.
{"molecule": "Ru(EtCp)Me(CO)2", "what": "How dicarbonyl(ethylcyclopentadienyl)(methyl)ruthenium ionises, takes up an electron and breaks into ions, in the gas", "formula": "C10H12O2Ru", "ligands": {"EtCp": "ethylcyclopentadienyl", "Me": "methyl", "CO": "carbonyl"}, "about": "Each species is calculated as one molecule in vacuum, in its lowest form found. Molecules are chosen to fill series, and some have never been made.", "series": ["The ions of Ru(EtCp)Me(CO)ₙ, in the gas", "Ions by the loss of EtCp from Ru(EtCp)Me(CO)ₙ, in the gas", "Ions by the loss of Me from Ru(EtCp)Me(CO)ₙ, in the gas"], "method": {"program": "PySCF 2.15.1, with density fitting. Our own code converges most of its orbitals, by direct minimisation, moves the atoms, and does some of its sums in a faster order.", "structures": "Relaxed in ωB97X-D3(BJ) and def2-TZVP (def2-SVP on C and H past 12 atoms), with core potentials beyond Kr, and with diffuse s and p functions for an anion. Differences of its forces gave the harmonic vibrations. Hirshfeld's charges and spins rest on spherical, spin-restricted Hartree–Fock atoms in their ground configurations, with fractional fillings.", "search": "A neutral's shapes, conformers and spins were searched with the learned potential OrbMol-v2, and then with DFT. Each ion was relaxed in its likely spins, first in def2-SVP, from the neutral's structure, from forms that the potential proposed and, with up to 8 atoms, from stretched and bent ones. It's the lowest form that any start reached, even if its bonds changed. Other isomers weren't searched for, and may lie lower. For Ru(EtCp)(CO)2⁺, a low form with other bonds that the search had passed over was then tried in ωB97M-V. Whatever its spin, such a further form is given only if, with the shared terms, it's over 0.05 eV below the first in ωB97M-V, and below it in another functional too.", "energies": "Differences of single points on those structures, with all electrons and scalar relativity (X2C), in x2c-TZVPPall with diffuse s, p and d functions (on H, x2c-TZVPall with a diffuse s). Each electronic state is the lowest found in ωB97X-D3(BJ), and the other methods start from it. Open shells are unrestricted, and so is a singlet where that was found to lower it. The main method is ωB97M-V, whose VV10 term is added after convergence, and B2GP-PLYP is a double hybrid. Each species has the spin that is lowest in ωB97M-V, unless all three other functionals put another lower. PBE0, and r²SCAN more so, tend to spread a hole or an extra electron too widely, which makes such ions too stable. An anion counts only if it holds its electron, in ωB97M-V and at its own structure, since the energy of one that doesn't depends on the basis.", "shared_terms": "Every method's value includes the same spin–orbit shift, from two-component X2C with Boettger's screening, in a split-valence basis, with 30% exact and 70% non-collinear Slater exchange, whose spin part is scaled where a transition metal's spin would otherwise change. In tests that scaling itself lowered a state by up to 0.14 eV (2% of an ionisation energy), and which states had it isn't recorded. The shift can also miss much of a degenerate level's lowering, which matters most in small radicals of heavy metals. Adiabatic values and thresholds are for 0 K, with the same unscaled zero-point energies. Vertical ones have none. An affinity is positive where the anion lies below the neutral.", "neutrals_whose_search_was_refined_in_PBE0-D3(BJ)_in_dft": ["Ru(EtCp)Me(CO)2", "RuMe(CO)2", "EtCp", "Ru(EtCp)(CO)2", "CH3", "Ru(EtCp)Me(CO)", "CO"]}, "checks_against_measurements": ["On 24 measured vertical ionisation energies of transition metals' compounds (d⁰ and d¹⁰ halides and oxides, metallocenes and two carbonyls), ωB97M-V is off by a mean of 0.22 eV (2.3%), which passes the limit of 5% that was set beforehand, as do its trends. It had no case like this one, so this counts as unchecked.", "On 23 measured adiabatic ionisation energies of transition metals' compounds (small oxides, carbonyls, Cp compounds and three monofluorides), ωB97M-V is off by a mean of 0.22 eV (2.9%), which passes the limit of 5% that was set beforehand, as do its trends. It had no case like this one, so this counts as unchecked.", "On 36 measured adiabatic electron affinities of transition metals' compounds (mostly oxides and carbonyls, with only two halides), ωB97M-V is off by a mean of 0.20 eV (9.8%), which passes the limit of 12% that was set beforehand, as do its trends. It had no case like this one, so this counts as unchecked.", "On 14 measured vertical detachment energies (two thirds of them of metal halides' closed-shell anions), ωB97M-V is off by a mean of 0.13 eV (2.7%), but that is too few to judge. It gave no value for 1 more. Its mean signed error is -2.0%, and its largest is 0.22 eV. Its differences between related molecules are 17% off, and 5 of the 5 that are clearly not zero have the right sign. The other methods' mean errors are PBE0-D3(BJ) 11.1% on 14, r²SCAN-D4 15.0% on 14, B2GP-PLYP-D3(BJ) 5.4% on 14, CCSD(T) 1.2% on 14.", "On 16 measured thresholds of dissociative ionisation (of halomethanes, three hydrides and three carbonyls), ωB97M-V is off by a mean of 0.25 eV (2.1%), which passes the limit of 3% that was set beforehand, as do its trends. It had no case like this one, so this counts as unchecked.", "Vertical affinities and the other thresholds have no check of their own."], "check_of_the_search": "120 of these molecules, of up to 25 atoms, were drawn at random and calculated again from other starts, with twice the search. Of 63 main-group ones, 59 kept their ionisation energies and adiabatic affinity within 0.05 eV (about 0.5% of an ionisation energy), and in 1 a value changed by over 0.2 eV or only one search found the ion. Of 57 with a transition metal, 54 kept their ionisation energies and adiabatic affinity within 0.05 eV (about 0.5% of an ionisation energy), and in none a value changed by over 0.2 eV or only one search found the ion.", "check_in_a_second_code": "Psi4 1.11 repeated ωB97M-V's single points for 56 small molecules drawn at random, from its own first guess and with no search for the electronic state. Of 99 adiabatic ionisation energies and affinities, 88 agree within 0.02 eV (about 0.2% of an ionisation energy, or 1% of an affinity), and 9 differ by over 0.1 eV. In 8 of those Psi4's total energies are the higher, as they would be if it stopped in a higher state. The median difference is 0.3 meV. ", "doubts": ["Some of these results are doubtful; see the notes after them."], "ionisation": {"vertical_ionisation_energy": {"eV": {"ωB97M-V": 8.09, "PBE0-D3(BJ)": 8.03, "r²SCAN-D4": 7.96, "B2GP-PLYP-D3(BJ)": 8.29}, "agreement": "They agree on its sign, and span 0.33 eV (4% of ωB97M-V's).", "of_which_eV": {"spin–orbit": -0.03}}, "adiabatic_ionisation_energy": {"eV": {"ωB97M-V": 7.56, "PBE0-D3(BJ)": 7.6, "r²SCAN-D4": 7.63, "B2GP-PLYP-D3(BJ)": 7.76}, "agreement": "They agree on its sign, and span 0.20 eV (3% of ωB97M-V's).", "of_which_eV": {"zero-point": 0.01, "spin–orbit": 0.0}}, "the_ion's_relaxation_from_the_neutral's_structure_in_ωB97M-V_eV": -0.57, "the_orbital_that_is_emptied_in_ωB97M-V": {"percent_on": {"Ru 4d": 57, "C 2p": 29, "O 2p": 9}, "rms_radius_Å": 1.8, "without_that_electron_it_is_a": "doublet"}}, "attachment": {"adiabatic_electron_affinity": {"eV": {"ωB97M-V": 0.05, "PBE0-D3(BJ)": 0.16, "r²SCAN-D4": 0.33, "B2GP-PLYP-D3(BJ)": 0.08}, "agreement": "They leave its sign open, as one is within 0.05 eV of zero, and span 0.28 eV.", "of_which_eV": {"zero-point": 0.13, "spin–orbit": 0.0}}, "anion's_vertical_detachment_energy": {"eV": {"ωB97M-V": 0.91, "PBE0-D3(BJ)": 1.04, "r²SCAN-D4": 1.09, "B2GP-PLYP-D3(BJ)": 0.93}, "agreement": "They agree on its sign, and span 0.18 eV (20% of ωB97M-V's).", "of_which_eV": {"spin–orbit": 0.0}}, "the_extra_electron's_orbital_in_the_relaxed_anion_in_ωB97M-V": {"percent_on": {"C 2p": 45, "Ru 4d": 26, "O 2p": 15, "C 2s": 9, "beyond the free atoms' filled and partly filled shells": 5}, "rms_radius_Å": 2.2, "without_that_electron_it_is_a": "singlet"}, "notes": ["At the neutral's structure, Ru(EtCp)Me(CO)2⁻ isn't bound in these calculations, so no vertical affinity is given.", "With its dipole of 3.5 D in ωB97M-V, the neutral may hold an electron very weakly at its own structure, farther out than these bases reach."]}, "breaking": {"a_threshold_is": "The least energy that an electron has to bring, for two parts at rest in their lowest forms. An ion can appear later than that, since no barrier or rate of breaking is calculated, and attachment happens only at the molecule's resonances, which aren't calculated either. A negative threshold means that the step gives out energy. To break a bond into neutrals or an ion pair, an electron usually has to excite the molecule first, which can take several eV more than the energy given. Only the breaks that are listed were calculated, and another, such as one within a ligand or the loss of H2 or HX, may need less.", "breaks": [{"parts": [{"species": "RuMe(CO)2", "name": "dicarbonyl(methyl)ruthenium", "spins": {"RuMe(CO)2": "doublet", "RuMe(CO)2⁺": "singlet", "RuMe(CO)2⁻": "singlet"}, "in_ωB97M-V_eV": {"adiabatic ionisation energy": 7.14, "adiabatic electron affinity": 1.76}}, {"species": "EtCp", "name": "ethylcyclopentadienyl radical", "spins": {"EtCp": "doublet", "EtCp⁺": "triplet", "EtCp⁻": "singlet"}, "in_ωB97M-V_eV": {"adiabatic ionisation energy": 7.92, "adiabatic electron affinity": 1.67}}], "thresholds": [{"bond dissociation energy at 0 K": "Ru(EtCp)Me(CO)2 → RuMe(CO)2 + EtCp", "eV": {"ωB97M-V": 4.22, "PBE0-D3(BJ)": 4.1, "r²SCAN-D4": 4.04, "B2GP-PLYP-D3(BJ)": 4.66}, "agreement": "They agree on its sign, and span 0.62 eV (15% of ωB97M-V's).", "of_which_eV": {"zero-point": -0.24, "spin–orbit": -0.01}}, {"dissociative ionisation": "e⁻ + Ru(EtCp)Me(CO)2 → RuMe(CO)2⁺ + EtCp + 2 e⁻", "eV": {"ωB97M-V": 11.35, "PBE0-D3(BJ)": 11.3, "r²SCAN-D4": 11.25, "B2GP-PLYP-D3(BJ)": 11.82}, "agreement": "They agree on its sign, and span 0.57 eV (5% of ωB97M-V's).", "of_which_eV": {"zero-point": -0.18, "spin–orbit": 0.0}, "dissociation_energy_of_Ru(EtCp)Me(CO)2⁺_into_these_in_ωB97M-V_eV": 3.79}, {"dissociative ionisation": "e⁻ + Ru(EtCp)Me(CO)2 → RuMe(CO)2 + EtCp⁺ + 2 e⁻", "eV": {"ωB97M-V": 12.14, "PBE0-D3(BJ)": 11.91, "r²SCAN-D4": 11.8, "B2GP-PLYP-D3(BJ)": 12.47}, "agreement": "They agree on its sign, and span 0.67 eV (6% of ωB97M-V's).", "of_which_eV": {"zero-point": -0.22, "spin–orbit": -0.01}, "dissociation_energy_of_Ru(EtCp)Me(CO)2⁺_into_these_in_ωB97M-V_eV": 4.58}, {"dissociative attachment": "e⁻ + Ru(EtCp)Me(CO)2 → RuMe(CO)2⁻ + EtCp", "eV": {"ωB97M-V": 2.46, "PBE0-D3(BJ)": 2.23, "r²SCAN-D4": 2.06, "B2GP-PLYP-D3(BJ)": 2.26}, "agreement": "They agree on its sign, and span 0.40 eV (16% of ωB97M-V's).", "of_which_eV": {"zero-point": -0.28, "spin–orbit": 0.0}, "dissociation_energy_of_Ru(EtCp)Me(CO)2⁻_into_these_in_ωB97M-V_eV": 2.51}, {"dissociative attachment": "e⁻ + Ru(EtCp)Me(CO)2 → RuMe(CO)2 + EtCp⁻", "eV": {"ωB97M-V": 2.55, "PBE0-D3(BJ)": 2.49, "r²SCAN-D4": 2.46, "B2GP-PLYP-D3(BJ)": 2.93}, "agreement": "They agree on its sign, and span 0.47 eV (18% of ωB97M-V's).", "of_which_eV": {"zero-point": -0.27, "spin–orbit": -0.01}, "dissociation_energy_of_Ru(EtCp)Me(CO)2⁻_into_these_in_ωB97M-V_eV": 2.6}, {"ion pair": "e⁻ + Ru(EtCp)Me(CO)2 → RuMe(CO)2⁺ + EtCp⁻ + e⁻", "eV": {"ωB97M-V": 9.68, "PBE0-D3(BJ)": 9.68, "r²SCAN-D4": 9.67, "B2GP-PLYP-D3(BJ)": 10.09}, "agreement": "They agree on its sign, and span 0.42 eV (4% of ωB97M-V's).", "of_which_eV": {"zero-point": -0.2, "spin–orbit": 0.0}}]}, {"parts": [{"species": "Ru(EtCp)(CO)2", "name": "dicarbonyl(ethylcyclopentadienyl)ruthenium", "spins": {"Ru(EtCp)(CO)2": "doublet", "Ru(EtCp)(CO)2⁺": "singlet", "Ru(EtCp)(CO)2⁻": "singlet"}, "in_ωB97M-V_eV": {"adiabatic ionisation energy, to Ru(EtCp)(CO)2⁺ (rearranged)": 6.53, "adiabatic electron affinity": 1.69}, "notes": ["Ru(EtCp)(CO)2⁺ has 1 new Ru–H contact at a bonding distance (2.02 Å).", "In ωB97M-V a singlet form of Ru(EtCp)(CO)2⁺ with the neutral's bonds lies 0.06 eV higher at 0 K, and gives an ionisation energy of 6.60 eV."]}, {"species": "CH3", "name": "methyl radical", "spins": {"CH3": "doublet", "CH3⁺": "singlet", "CH3⁻": "singlet"}, "in_ωB97M-V_eV": {"adiabatic ionisation energy": 9.74, "adiabatic electron affinity": 0.05}}], "thresholds": [{"bond dissociation energy at 0 K": "Ru(EtCp)Me(CO)2 → Ru(EtCp)(CO)2 + CH3", "eV": {"ωB97M-V": 2.34, "PBE0-D3(BJ)": 2.27, "r²SCAN-D4": 2.15, "B2GP-PLYP-D3(BJ)": 2.41}, "agreement": "They agree on its sign, and span 0.26 eV (11% of ωB97M-V's).", "of_which_eV": {"zero-point": -0.23, "spin–orbit": 0.0}}, {"dissociative ionisation": "e⁻ + Ru(EtCp)Me(CO)2 → Ru(EtCp)(CO)2⁺ (rearranged) + CH3 + 2 e⁻", "eV": {"ωB97M-V": 8.88, "PBE0-D3(BJ)": 8.95, "r²SCAN-D4": 8.94, "B2GP-PLYP-D3(BJ)": 9.03}, "agreement": "They agree on its sign, and span 0.15 eV (2% of ωB97M-V's).", "of_which_eV": {"zero-point": -0.21, "spin–orbit": 0.0}, "dissociation_energy_of_Ru(EtCp)Me(CO)2⁺_into_these_in_ωB97M-V_eV": 1.32}, {"dissociative ionisation": "e⁻ + Ru(EtCp)Me(CO)2 → Ru(EtCp)(CO)2 + CH3⁺ + 2 e⁻", "eV": {"ωB97M-V": 12.08, "PBE0-D3(BJ)": 12.26, "r²SCAN-D4": 12.31, "B2GP-PLYP-D3(BJ)": 12.19}, "agreement": "They agree on its sign, and span 0.23 eV (2% of ωB97M-V's).", "of_which_eV": {"zero-point": -0.19, "spin–orbit": 0.0}, "dissociation_energy_of_Ru(EtCp)Me(CO)2⁺_into_these_in_ωB97M-V_eV": 4.52}, {"dissociative attachment": "e⁻ + Ru(EtCp)Me(CO)2 → Ru(EtCp)(CO)2⁻ + CH3", "eV": {"ωB97M-V": 0.65, "PBE0-D3(BJ)": 0.54, "r²SCAN-D4": 0.34, "B2GP-PLYP-D3(BJ)": 0.31}, "agreement": "They agree on its sign, and span 0.34 eV (52% of ωB97M-V's).", "of_which_eV": {"zero-point": -0.28, "spin–orbit": 0.0}, "dissociation_energy_of_Ru(EtCp)Me(CO)2⁻_into_these_in_ωB97M-V_eV": 0.7}, {"dissociative attachment": "e⁻ + Ru(EtCp)Me(CO)2 → Ru(EtCp)(CO)2 + CH3⁻", "eV": {"ωB97M-V": 2.29, "PBE0-D3(BJ)": 2.34, "r²SCAN-D4": 2.28, "B2GP-PLYP-D3(BJ)": 2.46}, "agreement": "They agree on its sign, and span 0.18 eV (8% of ωB97M-V's).", "of_which_eV": {"zero-point": -0.26, "spin–orbit": 0.0}, "dissociation_energy_of_Ru(EtCp)Me(CO)2⁻_into_these_in_ωB97M-V_eV": 2.34}, {"ion pair": "e⁻ + Ru(EtCp)Me(CO)2 → Ru(EtCp)(CO)2⁺ (rearranged) + CH3⁻ + e⁻", "eV": {"ωB97M-V": 8.82, "PBE0-D3(BJ)": 9.02, "r²SCAN-D4": 9.07, "B2GP-PLYP-D3(BJ)": 9.08}, "agreement": "They agree on its sign, and span 0.26 eV (3% of ωB97M-V's).", "of_which_eV": {"zero-point": -0.24, "spin–orbit": 0.0}}]}, {"parts": [{"species": "Ru(EtCp)Me(CO)", "name": "carbonyl(ethylcyclopentadienyl)(methyl)ruthenium", "spins": {"Ru(EtCp)Me(CO)": "singlet", "Ru(EtCp)Me(CO)⁺": "doublet", "Ru(EtCp)Me(CO)⁻": "doublet"}, "in_ωB97M-V_eV": {"adiabatic ionisation energy": 7.06, "adiabatic electron affinity": 1.27}}, {"species": "CO", "name": "carbon monoxide", "spins": {"CO": "singlet", "CO⁺": "doublet"}, "in_ωB97M-V_eV": {"adiabatic ionisation energy": 14.21}, "notes": ["No form of CO⁻ was found that holds its electron and lies less than 1 eV above CO, in ωB97X-D3(BJ) and without zero-point energy."]}], "thresholds": [{"bond dissociation energy at 0 K": "Ru(EtCp)Me(CO)2 → Ru(EtCp)Me(CO) + CO", "eV": {"ωB97M-V": 1.93, "PBE0-D3(BJ)": 2.23, "r²SCAN-D4": 2.34, "B2GP-PLYP-D3(BJ)": 2.29}, "agreement": "They agree on its sign, and span 0.41 eV (21% of ωB97M-V's).", "of_which_eV": {"zero-point": -0.16, "spin–orbit": -0.01}}, {"dissociative ionisation": "e⁻ + Ru(EtCp)Me(CO)2 → Ru(EtCp)Me(CO)⁺ + CO + 2 e⁻", "eV": {"ωB97M-V": 8.99, "PBE0-D3(BJ)": 9.25, "r²SCAN-D4": 9.36, "B2GP-PLYP-D3(BJ)": 9.43}, "agreement": "They agree on its sign, and span 0.44 eV (5% of ωB97M-V's).", "of_which_eV": {"zero-point": -0.14, "spin–orbit": -0.01}, "dissociation_energy_of_Ru(EtCp)Me(CO)2⁺_into_these_in_ωB97M-V_eV": 1.43}, {"dissociative ionisation": "e⁻ + Ru(EtCp)Me(CO)2 → Ru(EtCp)Me(CO) + CO⁺ + 2 e⁻", "eV": {"ωB97M-V": 16.15, "PBE0-D3(BJ)": 16.21, "r²SCAN-D4": 16.17, "B2GP-PLYP-D3(BJ)": 16.32}, "agreement": "They agree on its sign, and span 0.17 eV (1% of ωB97M-V's).", "of_which_eV": {"zero-point": -0.16, "spin–orbit": -0.01}, "dissociation_energy_of_Ru(EtCp)Me(CO)2⁺_into_these_in_ωB97M-V_eV": 8.59}, {"dissociative attachment": "e⁻ + Ru(EtCp)Me(CO)2 → Ru(EtCp)Me(CO)⁻ + CO", "eV": {"ωB97M-V": 0.66, "PBE0-D3(BJ)": 0.94, "r²SCAN-D4": 0.97, "B2GP-PLYP-D3(BJ)": 0.95}, "agreement": "They agree on its sign, and span 0.31 eV (47% of ωB97M-V's).", "of_which_eV": {"zero-point": -0.24, "spin–orbit": 0.0}, "dissociation_energy_of_Ru(EtCp)Me(CO)2⁻_into_these_in_ωB97M-V_eV": 0.71}, {"ion pair": "e⁻ + Ru(EtCp)Me(CO)2 → Ru(EtCp)Me(CO)⁻ + CO⁺ + e⁻", "eV": {"ωB97M-V": 14.87, "PBE0-D3(BJ)": 14.92, "r²SCAN-D4": 14.8, "B2GP-PLYP-D3(BJ)": 14.98}, "agreement": "They agree on its sign, and span 0.18 eV (1% of ωB97M-V's).", "of_which_eV": {"zero-point": -0.23, "spin–orbit": 0.0}}]}], "notes": ["In ωB97M-V the lowest dissociative ionisation here is e⁻ + Ru(EtCp)Me(CO)2 → Ru(EtCp)(CO)2⁺ (rearranged) + CH3 + 2 e⁻, at 8.88 eV. It's the lowest in the other methods too.", "Of the thresholds given, the lowest whose ion keeps its own bonds is e⁻ + Ru(EtCp)Me(CO)2 → Ru(EtCp)Me(CO)⁺ + CO + 2 e⁻, at 8.99 eV.", "In ωB97M-V the lowest dissociative attachment here is e⁻ + Ru(EtCp)Me(CO)2 → Ru(EtCp)(CO)2⁻ + CH3, at 0.65 eV. It's the lowest in the other methods too."]}, "structures": [{"species": "Ru(EtCp)Me(CO)2", "spin": "singlet", "in_ωB97X-D3(BJ)": {"parts": [{"part": "Ru", "count": 1, "Hirshfeld_charge_e": 0.33}, {"part": "EtCp", "count": 1, "distances_Å": {"Ru–C": [2.237, 2.239, 2.246, 2.255, 2.288]}, "Hirshfeld_charge_e": -0.01}, {"part": "Me", "count": 1, "distances_Å": {"Ru–C": 2.124}, "Hirshfeld_charge_e": -0.19}, {"part": "CO", "count": 2, "distances_Å": {"Ru–C": 1.866}, "Hirshfeld_charge_e": -0.07}], "angles_degrees": {"C–Ru–C": [86, 87, 92], "C–Ru–EtCp": [120, 129]}, "zero_point_energy_eV": 5.374, "atoms_Å": "Ru 0.000 0.000 0.000; C -1.253 -1.028 1.568; C -0.124 -1.859 1.328; C 0.895 -2.309 2.341; C 0.775 -1.622 3.698; C -0.150 -2.232 -0.053; C -1.338 -1.675 -0.645; C -2.016 -0.928 0.348; H -1.526 -0.584 2.524; H 0.778 -3.399 2.466; H 1.903 -2.157 1.926; H -0.193 -1.841 4.175; H 0.865 -0.529 3.602; H 1.568 -1.967 4.379; H 0.568 -2.886 -0.546; H -1.657 -1.804 -1.679; H -2.952 -0.385 0.221; C 1.963 0.321 0.744; H 1.940 0.382 1.843; H 2.451 1.236 0.375; H 2.598 -0.531 0.455; C -0.343 1.791 0.395; O -0.566 2.885 0.659; C 0.700 0.440 -1.668; O 1.136 0.686 -2.700"}}, {"species": "Ru(EtCp)Me(CO)2⁺", "spin": "doublet", "⟨S²⟩_in_ωB97M-V": 0.75, "starts_relaxed": {"by the learned potential": 38, "by DFT": 3}, "in_ωB97X-D3(BJ)": {"parts": [{"part": "Ru", "count": 1, "Hirshfeld_charge_e": 0.43, "Hirshfeld_spin": 0.63}, {"part": "EtCp", "count": 1, "distances_Å": {"Ru–C": [2.198, 2.207, 2.224, 2.253, 2.296]}, "Hirshfeld_charge_e": 0.38, "Hirshfeld_spin": 0.18}, {"part": "Me", "count": 1, "distances_Å": {"Ru–C": 2.144}, "Hirshfeld_charge_e": -0.04, "Hirshfeld_spin": 0.03}, {"part": "CO", "count": 1, "distances_Å": {"Ru–C": 1.958}, "Hirshfeld_charge_e": 0.11, "Hirshfeld_spin": 0.08}, {"part": "CO", "count": 1, "distances_Å": {"Ru–C": 1.941}, "Hirshfeld_charge_e": 0.11, "Hirshfeld_spin": 0.07}], "angles_degrees": {"C–Ru–C": [81, 82, 100], "C–Ru–EtCp": [112, 129, 130]}, "zero_point_energy_eV": 5.384, "atoms_Å": "Ru 0.000 0.000 0.000; C -1.133 -1.167 1.558; C 0.106 -1.847 1.360; C 1.090 -2.232 2.424; C 0.903 -1.517 3.760; C 0.175 -2.200 -0.033; C -1.052 -1.813 -0.660; C -1.861 -1.173 0.328; H -1.490 -0.761 2.504; H 0.965 -3.320 2.564; H 2.114 -2.106 2.042; H -0.070 -1.759 4.214; H 0.967 -0.423 3.654; H 1.681 -1.830 4.470; H 0.995 -2.737 -0.509; H -1.322 -1.984 -1.703; H -2.849 -0.739 0.170; C 2.004 0.206 0.731; H 2.002 0.234 1.826; H 2.451 1.137 0.356; H 2.602 -0.641 0.374; C -0.169 1.776 0.808; O -0.253 2.775 1.327; C 0.873 0.479 -1.666; O 1.411 0.706 -2.634"}}, {"species": "Ru(EtCp)Me(CO)2⁻", "spin": "doublet", "⟨S²⟩_in_ωB97M-V": 0.76, "starts_relaxed": {"by the learned potential": 34, "by DFT": 3}, "in_ωB97X-D3(BJ)": {"parts": [{"part": "Ru", "count": 1, "Hirshfeld_charge_e": 0.3, "Hirshfeld_spin": 0.33}, {"part": "EtCp", "count": 1, "distances_Å": {"Ru–C": [2.348, 2.362, 2.371, 2.382, 2.383]}, "Hirshfeld_charge_e": -0.42, "Hirshfeld_spin": 0.14}, {"part": "Me", "count": 1, "distances_Å": {"Ru–C": 2.115}, "Hirshfeld_charge_e": -0.26, "Hirshfeld_spin": 0.01}, {"part": "CO", "count": 1, "distances_Å": {"Ru–C": 1.808}, "Hirshfeld_charge_e": -0.25, "Hirshfeld_spin": 0.02}, {"part": "CO", "count": 1, "distances_Å": {"Ru–C": 1.943}, "Hirshfeld_charge_e": -0.37, "Hirshfeld_spin": 0.51}], "angles_degrees": {"C–Ru–C": [85, 88, 93], "C–Ru–EtCp": [121, 125, 132]}, "zero_point_energy_eV": 5.243, "atoms_Å": "Ru 0.000 0.000 0.000; C -1.413 -1.177 1.514; C -0.267 -1.975 1.285; C 0.752 -2.414 2.304; C 0.718 -1.603 3.599; C -0.267 -2.345 -0.106; C -1.418 -1.777 -0.715; C -2.103 -1.011 0.265; H -1.695 -0.717 2.460; H 0.596 -3.485 2.535; H 1.755 -2.339 1.853; H -0.241 -1.732 4.127; H 0.842 -0.531 3.380; H 1.523 -1.914 4.284; H 0.485 -2.963 -0.597; H -1.673 -1.834 -1.773; H -3.024 -0.448 0.114; C 2.044 0.134 0.528; H 2.186 0.217 1.622; H 2.575 0.984 0.065; H 2.560 -0.786 0.192; C -0.166 1.730 0.497; O -0.236 2.849 0.827; C 0.600 0.481 -1.784; O 1.127 1.312 -2.443"}}], "notes_on_the_results": {"doubts": ["The methods disagree on the spin of EtCp⁺: the singlet is lower in ωB97M-V, by up to 0.08 eV. The relaxed EtCp⁺ is taken as the triplet in every method.", "In B2GP-PLYP-D3(BJ), Ru(EtCp)Me(CO)2⁺ at the neutral's structure slid away from the electronic state that it started in."]}, "run_times": ["ωB97X-D3(BJ) relaxations of a neutral species, with its vibrations, and its single points in four functionals and with spin–orbit coupling, and its ions at that structure, its Hartree–Fock orbitals and its dipole in small fields, in PySCF, 3 runs (21 to 25 atoms): 1,659 to 2,334 s each on 16 vCPUs (AMD EPYC).", "search over the ions' shapes, conformers and spins, with the learned potential OrbMol-v2, 6 runs (4 to 25 atoms): 24 to 233 s each on 4 vCPUs (AMD EPYC, Intel Xeon).", "ωB97X-D3(BJ) relaxations of a cation, with its vibrations, and its single points in four functionals and with spin–orbit coupling, in PySCF, 3 runs (21 to 25 atoms): 1,493 to 3,250 s each on 16 vCPUs (AMD EPYC).", "ωB97X-D3(BJ) relaxations of an anion, with its vibrations, and its single points in four functionals and with spin–orbit coupling, in PySCF, 3 runs (21 to 25 atoms): 2,186 to 4,081 s each on 16 vCPUs (AMD EPYC).", "ωB97X-D3(BJ) relaxations of a neutral species, with its vibrations, and its single points in four functionals and with spin–orbit coupling, and its ions at that structure, its Hartree–Fock orbitals and its dipole in small fields, in PySCF, 2 runs (9 to 16 atoms): 939 to 1,143 s each on 8 vCPUs (AMD EPYC).", "ωB97X-D3(BJ) relaxations of a cation, with its vibrations, and its single points in four functionals and with spin–orbit coupling, in PySCF, 3 runs (9 to 21 atoms): 622 to 804 s each on 8 vCPUs (AMD EPYC).", "ωB97X-D3(BJ) relaxations of an anion, with its vibrations, and its single points in four functionals and with spin–orbit coupling, in PySCF, 2 runs (9 to 16 atoms): 391 to 606 s each on 8 vCPUs (AMD EPYC, Intel Xeon).", "ωB97X-D3(BJ) relaxations of a neutral species, with its vibrations, and its single points in four functionals and with spin–orbit coupling, and its ions at that structure, its Hartree–Fock orbitals and its dipole in small fields, in PySCF, 2 runs (2 to 4 atoms): 21 to 35 s each on 4 vCPUs (AMD EPYC).", "ωB97X-D3(BJ) relaxations of a cation, with its vibrations, and its single points in four functionals and with spin–orbit coupling, in PySCF, 2 runs (2 to 4 atoms): 17 to 26 s each on 4 vCPUs (AMD EPYC).", "ωB97X-D3(BJ) relaxations of an anion, with its vibrations, and its single points in four functionals and with spin–orbit coupling, in PySCF (4 atoms): 29 s on 4 vCPUs (AMD EPYC).", "ωB97X-D3(BJ) relaxations of an anion, in PySCF (2 atoms): 14 s on 4 vCPUs (AMD EPYC)."]}